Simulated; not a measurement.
{"material": "amorphous SiO₂/largely crystalline HfO₂ with an oxide layer of 75% Ba and 25% Sr", "family": "dipole layers between amorphous silica and largely crystalline hafnia", "design": {"dopant": "Sr", "codopant": "Ba", "share": 75}, "added_cations_1e14_per_cm2": {"Ba": 5.44, "Sr": 1.81}, "method": "Learned potentials made this structure. NEP89 quenched the two films, and PET-MAD relaxed them, and then, with every mass set to 25 u, melted the middle of the stack at 5000 K, held it at 3200 K for 4.5 ps, cooled it to 1400 K in 9 ps and then to 100 K, and relaxed it. r²SCAN at 500 eV (PAW, Γ point, dipole correction) then relaxed it for up to 12 steps, towards 0.12 eV/Å. Atoms tagged 0 stayed where the potentials put them, and those tagged 2 moved as one body. The undoped stacks' and crystalline oxides' values were calculated beforehand in the DFT code, with the same PAW files. A threshold shift is the vacuum step of a blank, which is the same stack with a layer of HfO₂, less this stack's.", "check_against_measurements": "This method missed its check: for six elements, differences between mean shifts were 0.32 V off, where 0.25 was allowed and predicting no change gives 0.44. That supports a large change's direction, and not its size. The other quantities are unchecked. No measured shift was compared for Ba. Measured with Sr alone, in other stacks: the most negative of five caps of unknown dose (Kirsch et al., Applied Physics Letters, 2008), whose shifts were 0.25 to 0.6 V in size (Sivasubramani et al., VLSI Symposium 2007).", "limits": "There is no silicon channel, gate metal or fixed charge, and the layer was put at the interface by hand. The potentials have no explicit long-range electrostatics. PET-MAD's energies favour large dipoles more than r²SCAN's do, so it probably exaggerates differences between layers. The slab's free faces can set its gap. The melt's height is fixed by an assumed volume for each oxide, which the added thickness mostly repeats.", "note": "This is one small glass. Its step scatters from glass to glass by 0.6 to 1.2 V, depending on the layer, so only the mean of many is a prediction. A state's shares are as the DFT code divides it among the atoms, and another division would give other shares.", "zero_of_the_shifts": "The blank only adds HfO₂ to HfO₂, which should shift nothing, yet its vacuum step lies 0.26 ± 0.05 V from that of the stack with no layer, for an unknown cause. So the zero of these shifts is unsure by about that much, and those from the blank were mostly more negative than the measured ones.", "threshold_shift_of_all_cells_V": {"mean": -1.369, "standard_error": 0.078, "cells": 128, "mean_from_the_stack_with_no_layer": -1.104}, "r2SCAN": {"vacuum_step_hafnia_less_silica_eV": -0.229, "slab_gap_eV": 3.523, "highest_filled_state_shares": {"O": 0.95, "Si": 0.0, "Hf": 0.04, "Ba": 0.0, "Sr": 0.0}, "lowest_empty_state_shares": {"O": 0.65, "Si": 0.14, "Hf": 0.1, "Ba": 0.1, "Sr": 0.01}, "threshold_shift_V": -0.688, "largest_force_left_eV_per_angstrom": 0.079, "dopants": {"Ba": {"effective_coordination_number": 5.99, "oxygen_bond_angstrom": 2.71, "share_of_its_oxygens_on_Si": 0.48, "share_of_its_oxygens_on_Hf": 0.59}, "Sr": {"effective_coordination_number": 5.19, "oxygen_bond_angstrom": 2.505, "share_of_its_oxygens_on_Si": 0.3, "share_of_its_oxygens_on_Hf": 0.8}}, "Si_O_Si_bridges": 44, "oxygens_on_one_Si": 8, "O_O_bonds": 0}, "structure_from_the_learned_potentials": {"cell_angstrom": [10.5, 10.5, 30.0], "elements": "O O O O O O O O O O Si O O Si O Si O Si Si Si O O Si O Si Si O O O O O O O O O Si Si Si Si O O O O Si Si Si Si O O O O O O Si O Si Si Si O Si Si O O O Si O O O O O O O O O Hf O O Hf O O O O Hf Hf O Hf Hf O O O O O O O Hf Hf Hf O O O Hf O O O O Hf O O O O O Hf Hf O O O O Hf O O O Hf Hf O O Hf Hf O O O Hf O Hf O O Hf Hf O Hf O Hf O O O O O O Ba O Ba O Ba Ba O Sr Ba Sr Ba O O", "tags": "1111110101100110011011001100011111101000000011001010110101000101010000002122121222221111211211111221122111122212122222112121221122222111112122111111111111111111", "positions_angstrom": [[1.605, 7.51, 10.764], [7.626, 6.901, 12.74], [8.835, 0.449, 11.352], [2.643, 2.577, 11.72], [10.309, 5.325, 16.509], [9.181, 7.488, 16.81], [4.453, 9.65, 7.067], [8.916, 10.081, 14.058], [8.537, 1.467, 6.618], [7.925, 7.335, 10.217], [2.349, 6.102, 11.349], [7.376, 3.233, 5.305], [0.946, 4.693, 7.307], [2.983, 2.083, 13.263], [5.617, 0.501, 11.016], [6.876, 3.673, 9.229], [5.668, 2.308, 6.83], [5.72, 1.604, 12.292], [1.439, 3.18, 10.823], [7.638, 4.477, 6.346], [7.496, 4.718, 10.275], [7.034, 2.101, 9.608], [7.037, 1.801, 6.091], [3.736, 7.984, 9.126], [9.208, 6.243, 15.694], [10.098, 0.875, 10.448], [4.227, 7.091, 6.719], [0.634, 2.072, 6.899], [2.06, 8.692, 7.2], [9.925, 8.195, 11.881], [5.663, 3.154, 12.101], [3.655, 5.781, 10.374], [7.007, 1.1, 13.178], [0.076, 2.305, 11.079], [0.764, 10.214, 10.907], [10.15, 5.696, 7.331], [9.288, 6.872, 12.673], [1.544, 3.213, 7.636], [5.978, 0.838, 9.478], [6.539, 0.26, 5.714], [0.088, 8.867, 9.033], [5.784, 6.479, 8.696], [7.687, 3.846, 7.844], [4.573, 2.698, 7.956], [7.037, 7.811, 11.505], [4.692, 6.872, 9.818], [0.469, 8.68, 7.451], [9.09, 5.178, 6.206], [5.471, 7.479, 11.149], [5.279, 3.87, 8.871], [2.892, 6.498, 12.781], [10.352, 9.984, 6.675], [1.418, 4.779, 11.143], [8.106, 10.457, 12.743], [9.738, 0.863, 8.805], [0.422, 8.624, 10.617], [5.798, 6.813, 7.089], [8.645, 5.851, 10.17], [4.536, 1.378, 8.912], [9.944, 0.983, 7.205], [3.575, 8.362, 7.537], [9.818, 6.691, 14.181], [6.461, 5.6, 6.26], [4.387, 1.108, 13.18], [6.073, 9.755, 6.93], [3.357, 3.237, 14.313], [9.519, 5.755, 8.824], [6.605, 8.215, 6.778], [3.15, 3.108, 7.296], [6.627, 10.364, 8.346], [1.504, 2.949, 9.224], [10.481, 7.232, 6.934], [4.593, 1.305, 22.877], [0.913, 7.618, 19.314], [1.091, 8.026, 24.267], [1.088, 9.28, 22.684], [6.282, 10.461, 21.031], [6.339, 5.442, 23.166], [0.678, 2.268, 19.662], [1.093, 6.554, 22.879], [6.339, 4.067, 24.637], [8.087, 9.282, 22.684], [9.84, 5.443, 23.167], [4.592, 2.774, 24.268], [3.718, 8.146, 18.495], [1.2, 3.965, 20.572], [9.774, 0.869, 19.072], [9.864, 4.823, 21.026], [8.09, 6.557, 22.877], [8.473, 4.978, 18.759], [3.082, 2.882, 20.233], [1.094, 4.029, 22.687], [5.762, 8.789, 16.331], [6.085, 8.074, 20.129], [2.752, 6.602, 19.529], [1.202, 9.172, 20.579], [2.612, 1.273, 19.126], [2.842, 1.627, 24.694], [2.84, 4.068, 24.645], [9.852, 10.147, 20.941], [7.934, 4.007, 20.536], [9.836, 1.628, 24.694], [2.842, 6.878, 24.695], [6.393, 5.284, 20.976], [5.853, 3.364, 18.723], [4.017, 8.057, 16.483], [1.228, 5.167, 18.926], [6.34, 9.318, 24.642], [8.091, 1.31, 22.868], [4.59, 6.557, 22.875], [2.734, 0.034, 20.991], [9.838, 0.192, 23.168], [4.807, 4.012, 20.393], [6.339, 6.876, 24.694], [9.84, 6.878, 24.693], [4.596, 9.281, 22.682], [4.588, 4.029, 22.686], [2.84, 0.192, 23.167], [2.945, 8.011, 20.952], [8.399, 2.308, 19.473], [1.089, 1.305, 22.884], [4.558, 9.29, 20.457], [4.592, 8.026, 24.266], [2.72, 1.781, 17.26], [2.841, 9.319, 24.636], [8.09, 2.776, 24.263], [6.416, 1.409, 19.237], [6.31, 2.664, 20.972], [8.09, 4.034, 22.681], [6.345, 1.625, 24.691], [8.089, 8.027, 24.268], [9.839, 4.07, 24.638], [6.343, 0.19, 23.166], [2.784, 5.264, 21.105], [1.129, 10.318, 18.894], [9.936, 6.352, 18.506], [7.838, 8.982, 20.554], [3.032, 9.264, 15.309], [1.09, 2.778, 24.271], [6.555, 1.259, 17.201], [2.841, 5.44, 23.171], [9.835, 9.319, 24.639], [8.784, 7.52, 19.664], [4.194, 5.379, 18.94], [4.078, 6.205, 15.932], [9.65, 1.029, 17.143], [7.968, 10.243, 19.004], [0.7, 10.381, 15.513], [7.143, 9.266, 12.11], [8.175, 3.22, 16.768], [7.78, 5.532, 15.567], [6.371, 6.4, 18.096], [3.173, 9.249, 12.703], [9.524, 5.712, 11.541], [7.877, 9.797, 16.456], [5.126, 5.167, 13.582], [4.544, 0.888, 15.98], [2.361, 4.291, 16.491], [4.53, 0.397, 19.102], [1.906, 0.998, 13.711]]}, "structure_after_r2SCAN": {"cell_angstrom": [10.5, 10.5, 30.0], "elements": "O O O O O O O O O O Si O O Si O Si O Si Si Si O O Si O Si Si O O O O O O O O O Si Si Si Si O O O O Si Si Si Si O O O O O O Si O Si Si Si O Si Si O O O Si O O O O O O O O O Hf O O Hf O O O O Hf Hf O Hf Hf O O O O O O O Hf Hf Hf O O O Hf O O O O Hf O O O O O Hf Hf O O O O Hf O O O Hf Hf O O Hf Hf O O O Hf O Hf O O Hf Hf O Hf O Hf O O O O O O Ba O Ba O Ba Ba O Sr Ba Sr Ba O O", "tags": "1111110101100110011011001100011111101000000011001010110101000101010000002122121222221111211211111221122111122212122222112121221122222111112122111111111111111111", "positions_angstrom": [[1.547, 7.436, 10.691], [7.591, 6.9, 12.665], [8.81, 0.405, 11.266], [2.689, 2.48, 11.587], [9.99, 4.936, 16.223], [8.766, 7.061, 16.627], [4.453, 9.65, 7.067], [8.873, 9.87, 13.876], [8.537, 1.467, 6.618], [7.898, 7.32, 10.15], [2.325, 6.063, 11.3], [7.376, 3.233, 5.305], [0.946, 4.693, 7.307], [3.007, 2.027, 13.14], [5.601, 0.456, 10.984], [6.876, 3.673, 9.229], [5.668, 2.308, 6.83], [5.735, 1.557, 12.25], [1.441, 3.139, 10.817], [7.638, 4.477, 6.346], [7.481, 4.716, 10.27], [7.036, 2.095, 9.583], [7.037, 1.801, 6.091], [3.736, 7.984, 9.126], [8.941, 5.918, 15.447], [10.111, 0.843, 10.436], [4.227, 7.091, 6.719], [0.634, 2.072, 6.899], [2.06, 8.692, 7.2], [9.894, 8.165, 11.836], [5.705, 3.09, 11.982], [3.579, 5.721, 10.256], [7.027, 1.043, 13.12], [0.08, 2.267, 11.082], [0.763, 10.178, 10.905], [10.15, 5.696, 7.331], [9.246, 6.845, 12.613], [1.544, 3.213, 7.636], [5.978, 0.838, 9.478], [6.539, 0.26, 5.714], [0.088, 8.867, 9.033], [5.784, 6.479, 8.696], [7.687, 3.846, 7.844], [4.573, 2.698, 7.956], [6.988, 7.768, 11.426], [4.647, 6.818, 9.788], [0.469, 8.68, 7.451], [9.09, 5.178, 6.206], [5.427, 7.39, 11.12], [5.279, 3.87, 8.871], [2.934, 6.524, 12.674], [10.352, 9.984, 6.675], [1.408, 4.718, 11.201], [8.066, 10.374, 12.622], [9.738, 0.863, 8.805], [0.404, 8.588, 10.602], [5.798, 6.813, 7.089], [8.625, 5.845, 10.144], [4.536, 1.378, 8.912], [9.944, 0.983, 7.205], [3.575, 8.362, 7.537], [9.736, 6.581, 14.108], [6.461, 5.6, 6.26], [4.409, 1.055, 13.115], [6.073, 9.755, 6.93], [3.386, 3.212, 14.126], [9.519, 5.755, 8.824], [6.605, 8.215, 6.778], [3.15, 3.108, 7.296], [6.627, 10.364, 8.346], [1.504, 2.949, 9.224], [10.481, 7.232, 6.934], [4.229, 0.893, 22.395], [0.605, 7.221, 18.821], [0.727, 7.614, 23.785], [0.724, 8.868, 22.202], [5.912, 10.068, 20.544], [5.975, 5.029, 22.684], [0.328, 1.847, 19.26], [0.729, 6.142, 22.397], [5.975, 3.655, 24.155], [7.723, 8.87, 22.202], [9.476, 5.031, 22.685], [4.228, 2.362, 23.786], [3.43, 7.786, 18.104], [0.869, 3.543, 20.126], [9.418, 0.482, 18.657], [9.516, 4.471, 20.496], [7.726, 6.145, 22.394], [8.039, 4.55, 18.306], [2.719, 2.478, 19.795], [0.729, 3.617, 22.205], [5.513, 8.429, 15.919], [5.748, 7.678, 19.663], [2.411, 6.211, 19.096], [0.84, 8.762, 20.103], [2.245, 0.875, 18.703], [2.478, 1.215, 24.212], [2.476, 3.656, 24.163], [9.509, 9.762, 20.486], [7.557, 3.606, 20.073], [9.472, 1.216, 24.212], [2.478, 6.466, 24.212], [6.015, 4.879, 20.488], [5.438, 2.92, 18.234], [3.758, 7.758, 16.106], [0.908, 4.749, 18.516], [5.976, 8.906, 24.16], [7.727, 0.898, 22.386], [4.226, 6.145, 22.393], [2.376, -0.378, 20.502], [9.474, -0.22, 22.685], [4.437, 3.609, 19.914], [5.975, 6.464, 24.212], [9.476, 6.466, 24.211], [4.232, 8.869, 22.2], [4.223, 3.617, 22.204], [2.476, -0.22, 22.685], [2.588, 7.612, 20.508], [8.04, 1.905, 19.046], [0.725, 0.893, 22.402], [4.205, 8.88, 19.963], [4.228, 7.614, 23.784], [2.302, 1.431, 16.845], [2.477, 8.907, 24.154], [7.726, 2.364, 23.781], [6.083, 0.997, 18.8], [5.936, 2.269, 20.496], [7.726, 3.622, 22.199], [5.981, 1.213, 24.209], [7.725, 7.614, 23.786], [9.475, 3.658, 24.156], [5.979, -0.223, 22.684], [2.452, 4.86, 20.636], [0.773, 9.914, 18.41], [9.586, 5.867, 18.246], [7.495, 8.576, 20.113], [2.839, 9.019, 14.939], [0.726, 2.366, 23.789], [6.309, 0.861, 16.779], [2.477, 5.028, 22.689], [9.471, 8.907, 24.157], [8.515, 7.081, 19.427], [3.809, 4.961, 18.444], [3.905, 5.902, 15.64], [9.32, 0.712, 16.745], [7.652, 9.817, 18.555], [0.598, 10.216, 15.297], [7.068, 9.242, 11.96], [7.863, 2.819, 16.295], [7.546, 5.218, 15.082], [6.02, 5.999, 17.666], [3.193, 9.232, 12.448], [9.508, 5.689, 11.495], [7.641, 9.402, 16.07], [5.176, 5.119, 13.476], [4.256, 0.584, 15.734], [2.148, 4.014, 16.187], [4.17, 0.007, 18.584], [1.931, 0.956, 13.602]]}, "run_times": ["melt and quench of 2 cells with the learned potential PET-MAD, 64 runs (160 atoms): 3,698 to 8,943 s each on 4 vCPUs (AMD EPYC, Intel Xeon).", "r²SCAN relaxation, 128 runs (160 atoms): 133 to 767 s each on 16 vCPUs (AMD EPYC, Intel Xeon).", "HSE06 single point, 4 runs (160 atoms): 456 to 1,087 s each on 16 vCPUs (AMD EPYC, Intel Xeon)."]}